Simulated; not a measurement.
{"material": "amorphous SiO₂/largely crystalline HfO₂ with an oxide layer of 50% Ba and 50% Mg, at 10.9×10¹⁴ cations/cm²", "family": "thinner and thicker dipole layers between amorphous silica and largely crystalline hafnia", "design": {"dopant": "Ba", "codopant": "Mg", "share": 50, "cations": 12}, "added_cations_1e14_per_cm2": {"Ba": 5.44, "Mg": 5.44}, "method": "Learned potentials made this structure. NEP89 quenched the two films, and PET-MAD relaxed them, and then, with every mass set to 25 u, melted the middle of the stack at 5000 K, held it at 3200 K for 4.5 ps, cooled it to 1400 K in 9 ps and then to 100 K, and relaxed it. r²SCAN at 500 eV (PAW, Γ point, dipole correction) then relaxed it for up to 12 steps, towards 0.12 eV/Å. Atoms tagged 0 stayed where the potentials put them, and those tagged 2 moved as one body. The undoped stacks' and crystalline oxides' values were calculated beforehand in the DFT code, with the same PAW files. A threshold shift is the vacuum step of a blank, which is the same stack with a layer of HfO₂, less this stack's. The blank's layer has as many cations as this one. What HSE06 adds to the blank is taken from a blank with eight. No cell was tested for whether bonds still join the silica to the hafnia.", "check_against_measurements": "At this dose the method failed its check. With La, Al and Y, mean shifts from the blank were 0.37 V off, where predicting no shift gives 0.29, though the three came out in the measured order. From the stack with no layer, which wasn't the check's zero, they were 0.20 V off. The measured values were interpolated or scaled from other doses, and the other elements and quantities are unchecked at this one. No measured shift was compared for Ba. Measured with Mg alone, in other stacks: −0.2 V (Ritzenthaler et al., ICICDT 2015) and −0.5 V (Sato et al., VLSI Symposium 2008), both at unknown doses.", "limits": "There is no silicon channel, gate metal or fixed charge, and the layer was put at the interface by hand. The potentials have no explicit long-range electrostatics. PET-MAD's energies favour large dipoles more than r²SCAN's do, so it probably exaggerates differences between layers. The slab's free faces can set its gap. The melt's height is fixed by an assumed volume for each oxide, which the added thickness mostly repeats.", "note": "This is one small glass. Its step scatters from glass to glass by 0.6 to 1.2 V, depending on the layer, so only the mean of many is a prediction. A state's shares are as the DFT code divides it among the atoms, and another division would give other shares.", "zero_of_the_shifts": "The blank only adds HfO₂ to HfO₂, which should shift nothing, yet its vacuum step lies 0.41 ± 0.05 V from that of the stack with no layer, for an unknown cause. So the zero of these shifts is unsure by about that much, and those from the blank were mostly more negative than the measured ones.", "threshold_shift_of_all_cells_V": {"mean": -1.386, "standard_error": 0.094, "cells": 127, "mean_from_the_stack_with_no_layer": -0.976}, "r2SCAN": {"vacuum_step_hafnia_less_silica_eV": -1.683, "slab_gap_eV": 3.651, "highest_filled_state_shares": {"O": 0.91, "Si": 0.0, "Hf": 0.01, "Mg": 0.02, "Ba": 0.06}, "lowest_empty_state_shares": {"O": 0.39, "Si": 0.0, "Hf": 0.6, "Mg": 0.0, "Ba": 0.0}, "threshold_shift_V": 0.214, "largest_force_left_eV_per_angstrom": 0.102, "dopants": {"Ba": {"effective_coordination_number": 6.01, "oxygen_bond_angstrom": 2.74, "share_of_its_oxygens_on_Si": 0.55, "share_of_its_oxygens_on_Hf": 0.48}, "Mg": {"effective_coordination_number": 4.21, "oxygen_bond_angstrom": 2.012, "share_of_its_oxygens_on_Si": 0.36, "share_of_its_oxygens_on_Hf": 0.6}}, "Si_O_Si_bridges": 42, "oxygens_on_one_Si": 12, "O_O_bonds": 0}, "structure_from_the_learned_potentials": {"cell_angstrom": [10.5, 10.5, 30.0], "elements": "O O Si O O O O O O O Si O O O Si Si O O Si Si O O Si Si O O Si O Si Si O Si Si Si Si Si O Si Si O Si O Si O O O O O Si O O O O O O Si O O O O O O O Si O O Si O O O O O O Hf Hf Hf O O O Hf O O O O O Hf O O O Hf Hf Hf O O O Hf O O O O O Hf O O O O O O O Hf O O O O Hf O Hf O O Hf Hf O O O Hf O O O O O Hf O Hf Hf Hf Hf O Hf O O O Hf O Hf O Mg Ba Mg Mg Mg O Ba O O O Mg Ba Ba O O Ba Mg O O O O Ba O", "tags": "101000101101001011110110100000111000111111111010111100001000001000010111221122212111221111121222212112122121221211111212211122222221111211122221111111111111111111111111", "positions_angstrom": [[8.654, 8.797, 10.093], [10.096, 2.97, 6.099], [1.361, 9.823, 11.362], [10.276, 7.886, 8.222], [8.275, 9.634, 7.579], [0.673, 5.413, 7.341], [5.481, 4.596, 11.07], [6.567, 9.819, 5.434], [1.346, 6.318, 9.714], [1.751, 0.426, 12.469], [7.968, 6.648, 6.448], [1.007, 4.748, 14.148], [10.433, 0.871, 7.644], [6.603, 4.826, 8.44], [5.118, 4.94, 12.632], [10.237, 1.318, 6.089], [7.104, 2.089, 15.134], [8.122, 8.16, 12.633], [8.969, 1.803, 12.474], [0.681, 5.836, 11.059], [8.426, 7.992, 5.592], [2.644, 8.822, 11.36], [2.345, 5.565, 13.608], [3.906, 7.888, 7.998], [0.077, 9.028, 11.952], [9.047, 0.356, 5.464], [1.273, 0.52, 8.474], [5.052, 3.951, 6.618], [8.095, 9.594, 5.966], [8.754, 8.41, 8.531], [4.782, 1.708, 13.778], [4.045, 9.382, 10.701], [3.351, 1.934, 9.834], [2.573, 0.771, 5.935], [4.541, 2.48, 7.069], [5.128, 10.182, 6.099], [5.167, 9.244, 11.821], [0.366, 3.267, 14.379], [9.259, 8.234, 11.496], [5.604, 6.426, 13.041], [6.72, 5.083, 10.061], [3.601, 4.594, 13.166], [6.266, 2.322, 13.741], [3.302, 2.761, 11.156], [0.124, 4.326, 10.904], [2.347, 10.496, 7.37], [7.329, 1.915, 12.559], [4.578, 6.407, 7.849], [9.444, 3.496, 10.121], [9.404, 2.039, 10.888], [8.012, 4.154, 10.54], [7.073, 6.538, 10.556], [7.896, 7.128, 8.017], [5.435, 1.147, 6.781], [3.135, 2.264, 6.273], [9.962, 4.317, 7.061], [3.806, 0.371, 10.136], [4.354, 2.448, 8.676], [2.32, 7.533, 7.759], [6.473, 6.124, 6.091], [8.878, 5.3, 6.338], [1.109, 0.936, 5.254], [4.316, 8.372, 9.472], [0.96, 6.769, 8.234], [9.624, 3.639, 8.508], [4.681, 8.892, 6.984], [5.628, 5.337, 7.242], [1.872, 1.883, 9.111], [3.78, 10.468, 5.175], [10.087, 3.36, 15.777], [9.461, 0.564, 13.33], [0.99, 10.093, 9.78], [5.666, 5.694, 22.814], [6.921, 2.192, 24.396], [0.519, 9.515, 17.019], [5.787, 2.033, 20.671], [8.389, 5.696, 23.001], [5.667, 2.192, 22.814], [5.629, 0.443, 24.77], [3.096, 7.474, 19.456], [5.627, 7.449, 24.77], [1.868, 3.961, 20.772], [2.719, 6.579, 14.752], [2.085, 5.753, 19.005], [0.374, 3.944, 24.762], [9.505, 7.444, 23.289], [1.908, 10.015, 15.676], [9.693, 7.46, 21.107], [4.663, 2.038, 19.057], [8.541, 2.141, 16.546], [8.562, 0.715, 19.446], [6.923, 9.191, 24.396], [4.48, 0.426, 21.232], [3.141, 2.195, 23.01], [5.67, 9.189, 22.812], [9.504, 3.944, 23.288], [0.375, 0.444, 24.763], [7.574, 2.47, 20.114], [8.391, 9.193, 23.002], [4.375, 7.443, 21.175], [9.607, 9.324, 19.051], [4.253, 7.447, 23.3], [2.153, 2.185, 18.997], [8.071, 7.442, 24.819], [2.816, 3.944, 24.822], [6.928, 7.657, 20.722], [5.628, 3.946, 24.771], [6.796, 0.069, 20.179], [8.068, 3.944, 24.814], [1.666, 9.193, 24.396], [9.837, 3.981, 21.09], [0.374, 7.444, 24.763], [4.609, 5.996, 19.088], [7.343, 5.449, 19.581], [5.783, 5.849, 20.685], [1.587, 2.232, 14.316], [0.736, 2.234, 20.551], [0.417, 5.688, 22.806], [9.868, 5.815, 19.006], [1.667, 5.692, 24.394], [6.923, 5.694, 24.395], [10.201, 8.006, 16.233], [4.461, 9.185, 19.062], [1.735, 7.497, 20.906], [9.504, 0.445, 23.29], [3.139, 9.197, 23.01], [2.815, 0.445, 24.825], [3.14, 5.696, 23.008], [0.414, 2.192, 22.808], [8.07, 0.443, 24.817], [4.255, 0.445, 23.301], [9.681, 0.432, 21.165], [8.43, 7.268, 19.353], [0.509, 9.193, 20.62], [5.582, 9.161, 20.77], [4.256, 3.946, 23.299], [1.727, 8.848, 18.663], [3.348, 3.818, 19.156], [4.826, 3.943, 20.951], [0.416, 9.189, 22.808], [8.387, 2.193, 23.002], [1.668, 2.194, 24.394], [2.813, 7.444, 24.823], [0.63, 5.634, 20.635], [9.815, 6.686, 11.349], [6.342, 7.773, 11.758], [6.003, 5.33, 16.981], [8.666, 3.956, 19.351], [3.265, 0.563, 19.62], [2.992, 2.014, 12.834], [7.284, 7.887, 17.87], [8.301, 5.463, 13.077], [3.729, 3.998, 17.259], [6.103, 3.977, 13.587], [9.661, 3.129, 13.246], [6.181, 9.513, 17.685], [3.901, 1.503, 16.322], [0.836, 5.708, 16.73], [5.472, 9.702, 15.926], [1.661, 0.335, 20.707], [7.964, 9.467, 15.017], [0.722, 0.412, 14.283], [7.942, 3.713, 17.481], [9.905, 2.149, 18.96], [9.919, 0.494, 16.164], [1.745, 6.135, 12.211], [3.853, 8.815, 14.207], [7.637, 0.611, 17.619]]}, "structure_after_r2SCAN": {"cell_angstrom": [10.5, 10.5, 30.0], "elements": "O O Si O O O O O O O Si O O O Si Si O O Si Si O O Si Si O O Si O Si Si O Si Si Si Si Si O Si Si O Si O Si O O O O O Si O O O O O O Si O O O O O O O Si O O Si O O O O O O Hf Hf Hf O O O Hf O O O O O Hf O O O Hf Hf Hf O O O Hf O O O O O Hf O O O O O O O Hf O O O O Hf O Hf O O Hf Hf O O O Hf O O O O O Hf O Hf Hf Hf Hf O Hf O O O Hf O Hf O Mg Ba Mg Mg Mg O Ba O O O Mg Ba Ba O O Ba Mg O O O O Ba O", "tags": "101000101101001011110110100000111000111111111010111100001000001000010111221122212111221111121222212112122121221211111212211122222221111211122221111111111111111111111111", "positions_angstrom": [[8.62, 8.803, 10.086], [10.096, 2.97, 6.099], [1.273, 9.761, 11.292], [10.276, 7.886, 8.222], [8.275, 9.634, 7.579], [0.673, 5.413, 7.341], [5.386, 4.603, 11.022], [6.567, 9.819, 5.434], [1.298, 6.302, 9.721], [1.6, 0.397, 12.381], [7.968, 6.648, 6.448], [0.779, 4.661, 13.991], [10.433, 0.871, 7.644], [6.603, 4.826, 8.44], [4.953, 4.926, 12.571], [10.237, 1.318, 6.089], [6.928, 1.948, 14.873], [8.018, 8.104, 12.599], [8.701, 1.753, 12.281], [0.592, 5.817, 11.046], [8.426, 7.992, 5.592], [2.598, 8.819, 11.303], [2.155, 5.496, 13.59], [3.906, 7.888, 7.998], [0.045, 8.914, 11.931], [9.047, 0.356, 5.464], [1.273, 0.52, 8.474], [5.052, 3.951, 6.618], [8.095, 9.594, 5.966], [8.754, 8.41, 8.531], [4.547, 1.709, 13.613], [4.008, 9.414, 10.689], [3.324, 1.968, 9.819], [2.573, 0.771, 5.935], [4.541, 2.48, 7.069], [5.128, 10.182, 6.099], [5.092, 9.272, 11.847], [0.094, 3.204, 14.269], [9.173, 8.186, 11.485], [5.417, 6.412, 13.017], [6.66, 5.092, 10.054], [3.439, 4.578, 13.137], [6.039, 2.291, 13.554], [3.222, 2.829, 11.116], [0.078, 4.287, 10.916], [2.347, 10.496, 7.37], [7.063, 1.917, 12.318], [4.578, 6.407, 7.849], [9.38, 3.508, 10.099], [9.253, 2.016, 10.748], [7.971, 4.204, 10.548], [6.968, 6.556, 10.542], [7.896, 7.128, 8.017], [5.435, 1.147, 6.781], [3.135, 2.264, 6.273], [9.962, 4.317, 7.061], [3.754, 0.407, 10.159], [4.354, 2.448, 8.676], [2.32, 7.533, 7.759], [6.473, 6.124, 6.091], [8.878, 5.3, 6.338], [1.109, 0.936, 5.254], [4.313, 8.406, 9.465], [0.96, 6.769, 8.234], [9.624, 3.639, 8.508], [4.681, 8.892, 6.984], [5.628, 5.337, 7.242], [1.849, 1.886, 9.104], [3.78, 10.468, 5.175], [9.777, 3.386, 15.641], [9.162, 0.438, 13.023], [0.932, 10.057, 9.73], [4.954, 5.741, 22.498], [6.208, 2.239, 24.079], [-0.029, 9.522, 16.742], [5.08, 2.075, 20.349], [7.677, 5.743, 22.684], [4.954, 2.24, 22.497], [4.916, 0.49, 24.454], [2.427, 7.512, 19.181], [4.915, 7.496, 24.453], [1.159, 3.974, 20.501], [2.475, 6.46, 14.799], [1.44, 5.764, 18.771], [-0.338, 3.992, 24.446], [8.793, 7.491, 22.972], [1.447, 9.92, 15.489], [8.997, 7.492, 20.808], [3.949, 2.048, 18.749], [8.195, 2.206, 16.419], [7.852, 0.737, 19.168], [6.21, 9.238, 24.079], [3.765, 0.467, 20.915], [2.429, 2.242, 22.693], [4.957, 9.236, 22.496], [8.791, 3.991, 22.971], [-0.338, 0.491, 24.446], [6.863, 2.516, 19.775], [7.678, 9.24, 22.685], [3.679, 7.492, 20.871], [8.92, 9.33, 18.781], [3.541, 7.494, 22.984], [1.421, 2.225, 18.699], [7.358, 7.489, 24.502], [2.103, 3.991, 24.506], [6.23, 7.729, 20.35], [4.915, 3.994, 24.454], [6.063, 0.12, 19.818], [7.356, 3.991, 24.498], [0.953, 9.24, 24.079], [9.125, 4.011, 20.758], [-0.339, 7.491, 24.446], [3.964, 6.102, 18.753], [6.67, 5.495, 19.271], [5.108, 5.91, 20.348], [1.292, 2.146, 14.224], [0.012, 2.278, 20.239], [-0.296, 5.735, 22.49], [9.219, 5.867, 18.7], [0.955, 5.739, 24.078], [6.21, 5.741, 24.079], [9.653, 8.027, 15.933], [3.794, 9.196, 18.743], [1.044, 7.532, 20.622], [8.792, 0.492, 22.973], [2.426, 9.244, 22.693], [2.102, 0.492, 24.508], [2.427, 5.743, 22.692], [-0.299, 2.239, 22.491], [7.358, 0.49, 24.501], [3.542, 0.492, 22.984], [8.986, 0.501, 20.857], [7.772, 7.311, 19.023], [-0.176, 9.226, 20.327], [4.873, 9.212, 20.458], [3.543, 3.994, 22.982], [1.08, 8.929, 18.444], [2.65, 3.837, 18.871], [4.133, 3.995, 20.6], [-0.297, 9.236, 22.491], [7.674, 2.24, 22.685], [0.955, 2.241, 24.078], [2.101, 7.491, 24.506], [-0.06, 5.672, 20.339], [9.697, 6.628, 11.3], [6.208, 7.755, 11.749], [5.317, 5.417, 16.622], [7.962, 4.019, 19.013], [2.531, 0.589, 19.309], [2.768, 1.998, 12.72], [6.67, 7.881, 17.5], [8.152, 5.434, 13.068], [3.051, 4.034, 16.998], [5.922, 3.955, 13.521], [9.405, 3.024, 13.134], [5.584, 9.524, 17.41], [3.399, 1.507, 16.068], [0.306, 5.755, 16.481], [4.89, 9.804, 15.687], [0.949, 0.393, 20.431], [7.43, 9.637, 14.761], [0.366, 0.339, 14.046], [7.357, 3.836, 17.077], [9.178, 2.185, 18.566], [9.476, 0.528, 15.883], [1.631, 6.178, 12.217], [3.392, 8.756, 14.036], [7.115, 0.621, 17.308]]}, "run_times": ["melt and quench of 2 cells with the learned potential PET-MAD, 64 runs (168 atoms): 2,081 to 5,093 s each on 4 vCPUs (AMD EPYC, Intel Xeon).", "r²SCAN relaxation, 127 runs (168 atoms): 87 to 958 s each on 16 vCPUs (AMD EPYC, Intel Xeon).", "HSE06 single point, 4 runs (168 atoms): 447 to 773 s each on 16 vCPUs (AMD EPYC, Intel Xeon)."]}